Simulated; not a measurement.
{"formula": "Ag2GeS3", "space_group": "P2_1/c", "property": "spin–orbit splittings at the band edges", "method": {"name": "r²SCAN with spin–orbit coupling", "program": "dft", "known_error": "In our tests on 11 semiconductors with no atom heavier than tellurium, r²SCAN's split-off energies were typically 5% under the measured ones (in Carrier and Wei, arXiv:cond-mat/0403409), while its gaps are usually too narrow, and its spin splittings have had only one test against measurement (Sakano et al., arXiv:1205.3005)."}, "notes": ["The bands, and so the gap, were made self-consistent with spin–orbit coupling, with no atom moved.", "The crystal has an inversion, which with time reversal keeps every level twofold, so no band's spins are split.", "Coordinates of k are in the reciprocal axes of the conventional cell.", "The remaining notes are on the crystal's structure and ground state.", "r²SCAN puts Cu's and Ag's filled d levels too high, so such a compound's gap is typically 0.6 to 1.1 eV too narrow, and can close."], "caution": "The crystal's structure or ground state is in some doubt; see the notes after the results.", "structure": {"cell": {"a": 6.706, "b": 6.72, "c": 13.429, "beta": 118.11}, "sites": [["Ag", "4e", 0.0181, 0.1202, 0.3851], ["Ag", "4e", 0.2638, 0.5262, 0.7518], ["Ge", "4e", 0.3361, 0.6601, 0.4976], ["S", "4e", 0.0454, 0.7429, 0.8408], ["S", "4e", 0.3453, 0.1762, 0.0226], ["S", "4e", 0.3818, 0.6957, 0.1525]], "relaxed_in": "r²SCAN", "starting_structure": "a guess, made by putting other elements into another crystal's structure, and relaxing or resizing it with learned potentials"}, "values": {"r²SCAN_gap_without_the_coupling_eV": 1.34, "r²SCAN_gap_with_the_coupling_eV": 1.32, "valence_top_at": "zone-boundary point k = (0.5, 0.5, −0.5)", "conduction_bottom_at": "Γ", "valence_spin_splitting_meV": 0, "valence_spin_splitting_coefficient_α_eV_Å": 0, "conduction_spin_splitting_meV": 0, "conduction_spin_splitting_coefficient_α_eV_Å": 0}, "measured": ["Measured on Ag2GeS3 (Cmc21): band gap 1.98 eV (optical absorption edge).", "Measured on Ag2GeS3 (Cmc21): band gap 2.04 eV (powder, UV-vis diffuse reflectance).", "Measured on Ag2GeS3 (Cmc21): optical gap 2.04 eV (extrapolated as for an indirect gap, at an unstated temperature, by diffuse reflectance, on a polycrystalline sample)."], "ground_state": {"method": "r²SCAN", "program": "dft", "energy_above_hull_meV_per_atom": 11, "magnetic_order": "none"}, "notes_on_the_results": {"notes": ["Without the coupling, neither edge is a threefold level that lies clear of the other bands, so no split-off energy is given.", "The remaining notes are on the crystal's structure and ground state.", "The crystal lies 11 meV per atom above another structure of this formula, one from our own calculations in space group Cc.", "Another structure of this formula, one from the Materials Project in space group Cmc2_1, lies 6 meV per atom below the crystal."]}, "run_times": {"this_property": ["r²SCAN+SOC single point with band energies (24 atoms, 18 k-points, with a search for the band edges over many further k-points): 29 s on 16 vCPUs (AMD EPYC)."]}}